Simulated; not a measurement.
{"layers_of": "acac", "formula": "C5H7O2", "series": "Only the coverage changes.", "abbreviations": {"acac": "acetylacetonate, C5H7O2"}, "face": "Cu(111)", "about": "Part of a network of reactions for the thermal atomic layer deposition of Cu on itself. The slab was cut from the crystal at rev-vdW-DF2's lattice (a = 3.608 Å), and is 6.2 Å thick, with its lowest 50% of atoms held. In rev-vdW-DF2's tests of this slab with Cl, CO and an adatom, a finer k-mesh than the energies' moved an energy of adsorption by up to 0.02 eV (1.4%), a wider cell (where the site was the same) by 0.03 eV (2.2%), and more held layers by 0.04 eV (3.0%), where the percentages are of those energies' mean size.", "method": "Plane-wave PAW DFT in our DFT code. rev-vdW-DF2 made the structures and vibrations, from starts that learned potentials proposed, and r²SCAN+rVV10, optB88-vdW and RPBE are single points on those structures. optB88-vdW is close kin to rev-vdW-DF2, so their agreement shows little. RPBE has no dispersion, so it binds large fragments too weakly, to the slab and to each other. A star marks what is adsorbed. Energies are electronic, with no zero-point energy unless they say so. PET-MAD ran with D3 dispersion. The slab is Cu100, with its lowest 50 atoms held, in a cell of 1.41 nm² by 27.5 Å, with a dipole correction. Its k-mesh is 2×2 shifted for structures and 3×3 shifted for energies, which are extrapolated from a Gaussian smearing of 0.2 eV. Each energy had a search for lower electronic states. rev-vdW-DF2's also tested for a magnet, and the other methods have spin only where it found one. Each layer is the lowest that was found with every copy whole and touching the slab, and with no atom of the slab over about 1.8 Å from its site. It has to repeat with the cell, so an order that doesn't fit is missed. Copies may not come within bonding distance, of about 1.25 single bonds, except by metal, Si or B atoms, or as bare P. Nothing here tests a layer against breaking up, or against a compound of the film. The cell holds only a few copies, and some counts can't pack evenly in it. So where the binding jumps, and by how much, depends on the cell as well as on the ligand. ", "known_errors": ["Against 9 binding energies of H, O and small molecules on Ru, Rh and Ir, derived from measurements, the mean absolute error was 0.33 eV (29% of the mean size) in rev-vdW-DF2, 0.49 (43%) in r²SCAN+rVV10, 0.33 (29%) in optB88-vdW and 0.29 (25%) in RPBE. In rev-vdW-DF2, all of them were too strong. RPBE's error is mostly that of NH₃ and two alkanes, which it binds too weakly or not at all. In rev-vdW-DF2, 7 differences between them of over 0.2 eV (0.61 on average) were 25% off, and 100% had the right sign. So rev-vdW-DF2 missed our pass mark (0.2 eV and 25%, with differences under 50% off and 85% right in sign). Trends between faces are barely tested. No measured case had a halogen, a precursor or a large ligand, or was on Mo or a compound.", "Against the 7 densest layers seen in vacuum on Ru and Rh, the mean absolute error was 0.10 of a layer (17% of the mean size) in rev-vdW-DF2, 0.14 (23%) in r²SCAN+rVV10, 0.10 (17%) in optB88-vdW and 0.08 (14%) in RPBE. Ours end where one more molecule binds by under 30 kT, partly at assumed temperatures, and Cl's and Br's were 56% and 31% too dense in rev-vdW-DF2, though slow sticking may limit the measured ones. Against 2 measured falls of binding with coverage on Ru, the mean absolute error was 0.18 eV (41% of the mean size) in rev-vdW-DF2, 0.15 (34%) in r²SCAN+rVV10, 0.18 (40%) in optB88-vdW and 0.07 (16%) in RPBE. So rev-vdW-DF2 met our pass mark (20% in the layers, and 0.2 eV and 50% in the falls). No measured case was of a large ligand, or on Mo or a compound.", "For 42 random fragments and faces, a search twice as long from another seed differed by 0.010 eV a copy on average over 216 counts (4% of their mean change with coverage), and 0.24 at worst, where no atom of the slab had moved by over 0.8 Å. Where one had, it was 0.037 eV a copy on average over 69 counts (11% of their mean change with coverage), and 0.23 at worst.", "In 54 random cases with no spin in the narrower cells, VASP's r²SCAN+rVV10 gave the changes in a copy's mean energy with coverage within 0.011 eV of this program's on average (2.4% of their mean size), and 0.05 eV at worst."], "search": "At each count the learned potential PET-MAD began 64 to 96 relaxations, of ordered and random arrangements and of changes to the lowest. Another learned potential also ranked the lowest, with short anneals. DFT relaxed up to 5 of each count, and a lower one may exist.", "reaction": "5 CH4(g) + 2 H2O(g) → acac* + 8.5 H2(g)", "how_to_read": "A further copy's energy is the mean for those added since the row before. Structures have z from the clean slab's highest atom, and leave out H. Distances between copies leave out H.", "clean_face_in_rev-vdW-DF2": {"sides_Å": [[12.76, 0.0], [-6.38, 11.05]], "repeats_of_its_smallest_cell": 25, "work_function_eV": 5.04, "highest_atoms_Å": "Cu 0.00 1.47 -2.06; Cu -1.28 3.68 -2.06; Cu -2.55 5.89 -2.06; Cu -3.83 8.10 -2.06; Cu -5.10 10.31 -2.06; Cu 2.55 1.47 -2.06; Cu 1.27 3.68 -2.06; Cu 0.00 5.89 -2.06; Cu -1.28 8.10 -2.06; Cu -2.55 10.31 -2.06; Cu 5.10 1.47 -2.06; Cu 3.83 3.68 -2.06; Cu 2.55 5.89 -2.06; Cu 1.27 8.10 -2.06; Cu 0.00 10.31 -2.06; Cu 7.65 1.47 -2.06; Cu 6.38 3.68 -2.06; Cu 5.10 5.89 -2.06; Cu 3.83 8.10 -2.06; Cu 2.55 10.31 -2.06; Cu 10.20 1.47 -2.06; Cu 8.93 3.68 -2.06; Cu 7.65 5.89 -2.06; Cu 6.38 8.10 -2.06; Cu 5.10 10.31 -2.06; Cu 1.27 0.74 0.00; Cu 0.00 2.95 0.00; Cu -1.28 5.16 0.00; Cu -2.55 7.37 0.00; Cu -3.83 9.57 0.00; Cu 3.82 0.74 0.00; Cu 2.55 2.95 0.00; Cu 1.27 5.16 0.00; Cu 0.00 7.37 0.00; Cu -1.28 9.57 0.00; Cu 6.37 0.74 0.00; Cu 5.10 2.95 0.00; Cu 3.82 5.16 0.00; Cu 2.55 7.37 0.00; Cu 1.27 9.57 0.00; Cu 8.93 0.74 0.00; Cu 7.65 2.95 0.00; Cu 6.37 5.16 0.00; Cu 5.10 7.37 0.00; Cu 3.82 9.57 0.00; Cu 11.48 0.74 0.00; Cu 10.20 2.95 0.00; Cu 8.93 5.16 0.00; Cu 7.65 7.37 0.00; Cu 6.37 9.57 0.00"}, "layers": [{"copies": 1, "per_nm²": 0.7, "each_further_copy_eV": {"rev-vdW-DF2": 4.97, "r²SCAN+rVV10": 5.19, "optB88-vdW": 4.73, "RPBE": 7.06, "range": "2.33 eV, 42% of their mean size (0.46 eV without RPBE)", "signs": "agree"}, "in_rev-vdW-DF2": {"copies_by_their_bonds": {"O to 3 Cu (×2)": 1}, "bonds_to_the_slab_Å": {"O–Cu": "2.11 to 2.21"}, "mean_bader_charge_e": -0.7, "work_function_eV": 4.09, "largest_move_of_a_slab_atom_Å": 0.1, "structure_Å": "C 3.26 9.87 3.61; C 2.56 8.80 2.84; O 2.61 8.91 1.54; C 1.90 7.74 3.48; C 1.30 6.65 2.84; C 0.72 5.51 3.61; O 1.24 6.54 1.54"}}, {"copies": 2, "per_nm²": 1.4, "each_further_copy_eV": {"rev-vdW-DF2": 4.86, "r²SCAN+rVV10": 5.15, "optB88-vdW": 4.55, "RPBE": 7.13, "range": "2.58 eV, 48% of their mean size (0.60 eV without RPBE)", "signs": "agree"}, "mean_of_all_copies_eV": {"rev-vdW-DF2": 4.92, "r²SCAN+rVV10": 5.17, "optB88-vdW": 4.64, "RPBE": 7.1}, "in_rev-vdW-DF2": {"copies_by_their_bonds": {"O to 2 Cu (×2)": 1, "O to 3 Cu (×2)": 1}, "bonds_to_the_slab_Å": {"O–Cu": "2.09 to 2.23"}, "to_the_nearest_other_copy_Å": "3.14", "mean_bader_charge_e": -0.71, "work_function_eV": 3.68, "largest_move_of_a_slab_atom_Å": 0.11, "structure_Å": "C 7.57 8.63 3.49; C 6.33 8.08 2.86; O 6.48 7.38 1.78; C 5.07 8.35 3.42; C 3.82 8.01 2.85; C 2.55 8.48 3.50; O 3.70 7.34 1.76; C 6.36 4.45 3.60; C 5.08 4.44 2.82; O 5.20 4.44 1.53; C 3.84 4.41 3.46; C 2.59 4.45 2.83; C 1.31 4.49 3.61; O 2.46 4.47 1.54"}}, {"copies": 3, "per_nm²": 2.1, "each_further_copy_eV": {"rev-vdW-DF2": 5.01, "r²SCAN+rVV10": 5.34, "optB88-vdW": 4.65, "RPBE": 7.37, "range": "2.72 eV, 49% of their mean size (0.69 eV without RPBE)", "signs": "agree"}, "mean_of_all_copies_eV": {"rev-vdW-DF2": 4.95, "r²SCAN+rVV10": 5.23, "optB88-vdW": 4.64, "RPBE": 7.19}, "in_rev-vdW-DF2": {"copies_by_their_bonds": {"O to 1 Cu; O to 2 Cu": 1, "O to 2 Cu; O to 3 Cu": 1, "O to 1 Cu (×2)": 1}, "bonds_to_the_slab_Å": {"O–Cu": "2.00 to 2.19"}, "to_the_nearest_other_copy_Å": "2.94 to 2.96", "mean_bader_charge_e": -0.71, "work_function_eV": 3.52, "largest_move_of_a_slab_atom_Å": 0.14, "structure_Å": "C 8.01 7.31 3.57; C 6.78 7.88 2.90; O 6.44 7.30 1.79; C 6.14 8.99 3.46; C 5.03 9.67 2.92; C 4.63 11.01 3.47; O 4.35 9.20 1.95; C 5.81 3.36 3.56; C 5.02 4.38 2.81; O 5.13 4.35 1.51; C 4.21 5.31 3.47; C 3.39 6.27 2.86; C 2.47 7.13 3.68; O 3.36 6.46 1.59; C 2.89 0.13 3.48; C 2.59 1.46 2.85; O 3.28 1.78 1.81; C 1.58 2.28 3.38; C 1.12 3.49 2.82; C -0.10 4.16 3.41; O 1.66 4.04 1.80"}}, {"copies": 4, "per_nm²": 2.8, "each_further_copy_eV": {"rev-vdW-DF2": 5.01, "r²SCAN+rVV10": 5.35, "optB88-vdW": 4.63, "RPBE": 7.51, "range": "2.88 eV, 51% of their mean size (0.72 eV without RPBE)", "signs": "agree"}, "mean_of_all_copies_eV": {"rev-vdW-DF2": 4.96, "r²SCAN+rVV10": 5.26, "optB88-vdW": 4.64, "RPBE": 7.27}, "in_rev-vdW-DF2": {"copies_by_their_bonds": {"O to 1 Cu; O to 2 Cu": 2, "O to 1 Cu (×2)": 1, "O to 2 Cu (×2)": 1}, "bonds_to_the_slab_Å": {"O–Cu": "2.00 to 2.22"}, "to_the_nearest_other_copy_Å": "2.87 to 3.27", "mean_bader_charge_e": -0.72, "work_function_eV": 3.45, "largest_move_of_a_slab_atom_Å": 0.13, "structure_Å": "C 2.07 11.06 3.59; C 0.84 10.46 2.96; O 1.03 9.49 2.13; C -0.42 10.94 3.36; C -1.68 10.52 2.91; C -2.91 11.06 3.60; O -1.90 9.73 1.93; C 6.36 12.50 3.48; C 6.30 11.13 2.87; O 7.04 10.90 1.85; C 5.43 10.16 3.41; C 5.09 8.93 2.82; C 4.05 8.05 3.45; O 5.61 8.51 1.72; C 0.06 6.63 3.56; C -1.23 6.81 2.83; O -1.16 6.75 1.54; C -2.43 7.02 3.51; C -3.69 7.32 2.94; C -4.88 7.45 3.84; O -3.88 7.53 1.69; C 8.89 3.63 3.45; C 7.63 4.17 2.83; O 7.78 4.88 1.76; C 6.37 3.89 3.39; C 5.13 4.31 2.88; C 3.85 3.83 3.50; O 5.01 5.09 1.86"}}, {"copies": 5, "per_nm²": 3.5, "each_further_copy_eV": {"rev-vdW-DF2": 5.5, "r²SCAN+rVV10": 5.79, "optB88-vdW": 5.11, "RPBE": 8.1, "range": "2.99 eV, 49% of their mean size (0.68 eV without RPBE)", "signs": "agree"}, "mean_of_all_copies_eV": {"rev-vdW-DF2": 5.07, "r²SCAN+rVV10": 5.36, "optB88-vdW": 4.73, "RPBE": 7.43}, "in_rev-vdW-DF2": {"copies_by_their_bonds": {"O to 1 Cu; O to 3 Cu": 3, "O to 1 Cu; O to 2 Cu": 2}, "bonds_to_the_slab_Å": {"O–Cu": "2.03 to 2.23"}, "to_the_nearest_other_copy_Å": "3.02 to 3.24", "mean_bader_charge_e": -0.73, "work_function_eV": 3.08, "largest_move_of_a_slab_atom_Å": 0.15, "structure_Å": "C 6.70 5.83 4.41; C 6.68 4.83 3.27; O 6.57 5.31 2.11; C 6.81 3.45 3.63; C 6.82 2.33 2.81; C 7.35 1.03 3.33; O 6.46 2.32 1.55; C 0.55 2.87 3.22; C 0.32 4.27 2.75; O 0.14 4.39 1.46; C 0.33 5.35 3.62; C 0.15 6.73 3.32; C 0.03 7.66 4.52; O 0.07 7.26 2.18; C -2.54 11.82 3.35; C -3.76 11.14 2.83; O -3.83 11.06 1.53; C -4.71 10.62 3.70; C -5.91 9.92 3.39; C -6.74 9.49 4.59; O -6.36 9.62 2.24; C 9.55 7.50 3.24; C 9.79 6.10 2.78; O 9.99 5.98 1.49; C 9.81 5.03 3.65; C 10.02 3.65 3.35; C 10.18 2.73 4.55; O 10.08 3.12 2.20; C 2.95 9.29 3.25; C 3.39 7.95 2.77; O 3.74 7.91 1.51; C 3.37 6.84 3.61; C 3.48 5.46 3.29; C 3.47 4.48 4.45; O 3.57 4.95 2.14"}}, {"copies": 6, "per_nm²": 4.3, "each_further_copy_eV": {"rev-vdW-DF2": 6.13, "r²SCAN+rVV10": 6.58, "optB88-vdW": 5.73, "RPBE": 9.02, "range": "3.29 eV, 48% of their mean size (0.85 eV without RPBE)", "signs": "agree"}, "mean_of_all_copies_eV": {"rev-vdW-DF2": 5.25, "r²SCAN+rVV10": 5.57, "optB88-vdW": 4.9, "RPBE": 7.7}, "in_rev-vdW-DF2": {"copies_by_their_bonds": {"O to 1 Cu; O to 2 Cu": 3, "O to 1 Cu; O to 3 Cu": 2, "O to 1 Cu": 1}, "bonds_to_the_slab_Å": {"O–Cu": "1.99 to 2.23"}, "to_the_nearest_other_copy_Å": "3.03 to 3.13", "mean_bader_charge_e": -0.69, "work_function_eV": 3.72, "largest_move_of_a_slab_atom_Å": 0.37, "structure_Å": "C -0.32 2.47 3.12; C -0.25 3.90 2.71; O -0.13 4.13 1.42; C -0.23 4.91 3.64; C -0.01 6.31 3.41; C 0.15 7.12 4.68; O 0.05 6.90 2.30; C 3.23 10.90 2.94; C 1.79 10.71 2.65; O 1.41 11.00 1.42; C 0.88 10.31 3.62; C -0.52 10.10 3.45; C -1.34 10.12 4.73; O -1.14 9.96 2.36; C -3.29 7.51 3.31; C -3.20 6.11 2.80; O -2.91 6.00 1.53; C -3.45 5.04 3.63; C -3.47 3.66 3.30; C -3.76 2.71 4.45; O -3.24 3.15 2.16; C 6.31 6.90 4.35; C 6.32 5.89 3.25; O 6.49 6.30 2.06; C 6.12 4.53 3.62; C 6.02 3.47 2.76; C 5.68 2.10 3.23; O 6.21 3.58 1.46; C 3.24 7.61 3.17; C 3.03 6.20 2.75; O 2.83 6.02 1.46; C 3.01 5.16 3.65; C 2.81 3.77 3.38; C 2.72 2.90 4.62; O 2.69 3.23 2.25; C -4.29 10.74 2.72; C -5.61 10.27 3.26; O -6.47 9.79 2.42; C -5.78 10.41 4.64; C -6.88 10.09 5.50; C -6.74 10.49 6.97; O -7.94 9.53 5.16"}}, {"copies": 7, "per_nm²": 5.0, "each_further_copy_eV": {"rev-vdW-DF2": 7.34, "r²SCAN+rVV10": 7.86, "optB88-vdW": 7.05, "RPBE": 10.19, "range": "3.14 eV, 39% of their mean size (0.81 eV without RPBE)", "signs": "agree"}, "mean_of_all_copies_eV": {"rev-vdW-DF2": 5.55, "r²SCAN+rVV10": 5.89, "optB88-vdW": 5.21, "RPBE": 8.05}, "in_rev-vdW-DF2": {"copies_by_their_bonds": {"O to 1 Cu": 3, "O to 1 Cu; O to 2 Cu": 2, "O to 1 Cu; O to 3 Cu": 2}, "bonds_to_the_slab_Å": {"O–Cu": "1.98 to 2.21"}, "to_the_nearest_other_copy_Å": "2.77 to 3.02", "mean_bader_charge_e": -0.63, "work_function_eV": 4.42, "largest_move_of_a_slab_atom_Å": 0.25, "structure_Å": "C 3.40 0.40 3.63; C 2.31 1.05 2.87; O 2.40 1.03 1.57; C 1.27 1.62 3.59; C 0.11 2.29 3.16; C -0.74 2.85 4.26; O -0.27 2.44 1.96; C 3.14 8.42 3.02; C 4.05 7.31 2.62; O 3.91 6.89 1.37; C 4.96 6.80 3.50; C 6.01 5.86 3.27; C 6.78 5.48 4.51; O 6.36 5.37 2.16; C 0.54 10.32 2.60; C -0.68 9.65 3.11; O -1.57 9.32 2.22; C -0.72 9.51 4.50; C -1.74 9.14 5.45; C -1.31 9.29 6.91; O -2.90 8.79 5.20; C 9.08 3.03 2.51; C 9.18 1.64 3.06; O 9.27 0.67 2.21; C 9.15 1.58 4.47; C 8.99 0.50 5.40; C 9.11 0.89 6.87; O 8.77 -0.69 5.13; C -1.93 5.76 6.85; C -2.08 5.47 5.37; O -3.05 4.77 5.01; C -1.10 6.05 4.50; C -0.92 5.96 3.11; C 0.18 6.81 2.57; O -1.58 5.25 2.26; C 5.49 10.39 4.50; C 6.23 9.88 3.30; O 5.78 10.19 2.15; C 7.32 9.00 3.56; C 8.03 8.32 2.61; C 8.99 7.24 2.89; O 7.85 8.60 1.32; C 6.08 2.19 4.30; C 5.20 2.76 3.22; O 5.51 2.50 2.01; C 4.11 3.52 3.68; C 3.04 4.13 3.04; C 2.06 4.81 3.95; O 2.81 4.18 1.77"}}], "denser_layers": "With 8 copies PET-MAD's relaxations left no such layer: two copies came within bonding distance (47 starts); a copy rose out of contact with the slab (17 starts). DFT didn't try that count. So the last row is where the search ended, and a real layer may saturate before or after it.", "whether_the_methods_agree_on_further_copies": {"margin_eV": 0.05, "on_each_member's_sign": {"agree": 7, "disagree": 0}, "on_each_pair's_order": {"agree": 17, "disagree": 3, "too_close_to_tell": 1}}, "run_times": ["a search for a fragment's layers with the learned potential PET-MAD (212 atoms): 7,814 s on 16 vCPUs (AMD EPYC).", "anneals by molecular dynamics, and relaxations with a learned potential, and not DFT, 7 runs (114 to 198 atoms): 116 to 201 s each on one shared H100.", "relaxations with a learned potential, and not DFT, 7 runs (114 to 198 atoms): 2 to 4 s each on one shared H100.", "rev-vdW-DF2 relaxation of a slab in our DFT code, 31 runs (100 to 198 atoms): 52 to 3,117 s each on 16 vCPUs (AMD EPYC, Intel Xeon).", "rev-vdW-DF2 single point on a slab in our DFT code, with a search for lower electronic states, 3 runs (100 to 114 atoms): 37 to 1,438 s each on 16 vCPUs (AMD EPYC, Intel Xeon).", "r²SCAN+rVV10 single point on a slab in our DFT code, with a search for lower electronic states, 8 runs (100 to 198 atoms): 196 to 1,207 s each on 16 vCPUs (AMD EPYC, Intel Xeon).", "optB88-vdW single point on a slab in our DFT code, with a search for lower electronic states, 8 runs (100 to 198 atoms): 106 to 542 s each on 16 vCPUs (AMD EPYC, Intel Xeon).", "RPBE single point on a slab in our DFT code, with a search for lower electronic states, 8 runs (100 to 198 atoms): 89 to 292 s each on 16 vCPUs (AMD EPYC, Intel Xeon).", "a run of our DFT code that needed more memory, 6 runs (128 to 198 atoms): 745 to 1,352 s each on 16 vCPUs (AMD EPYC, Intel Xeon).", "rev-vdW-DF2 single point on a slab in our DFT code, with a search for lower electronic states, 6 runs (128 to 198 atoms): 499 to 1,707 s each on 32 vCPUs (AMD EPYC, Intel Xeon)."]}